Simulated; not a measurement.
{"formula": "LiMnPu2O8", "space_group": "Cmmm", "property": "relaxed structure and formation energy", "method": {"name": "r²SCAN+U (U = 1.7 eV on Mn and 1 eV on Pu)", "program": "dft", "known_error": "On 18 oxides and halides of Np and Pu in our tests, each left out of the fit of its elements' energies, it missed measured formation enthalpies by 0.04 eV per atom on average, but, partly against estimated enthalpies, it put some halides 0.05 to 0.27 too low."}, "notes": ["A learned potential took the relaxation's first steps, and DFT finished it. No distortion of lower symmetry was looked for, except any that an order of spins or orbitals brings, so the crystal may be unstable against one.", "The values with spin–orbit coupling rest on a further run, with no atom moved and the spins started along c. All the others leave it out.", "The hull is built from a list of measured and predicted phases of these elements, in the same method. Most of those were relaxed by a learned potential and then loosely by DFT, which in a few left the potential's cell as it was.", "The energies of the metals with a U, and of O₂, F₂ and Cl₂, each have a shift that is fitted to measured formation enthalpies.", "The density takes Pu's mass number as 244.", "A label such as O1 counts that element's sites, in the structure's order.", "The formation energy is relative to bcc Li, Mn's fitted energy, Pu's fitted energy and O₂'s fitted energy.", "Our list of phases has no other structure of this formula, so none was compared.", "The moments on plutonium are the spins alone, without the orbital moment, which opposes the spin and is usually as large or larger. The real moments on plutonium, and their order, may be quite different, or they may vanish.", "Plutonium has no stable isotope, so this crystal is radioactive.", "The formation energy isn't corrected for spin–orbit coupling.", "In our tests on oxides, the gap in r²SCAN with a U missed measured ones by 0.5 eV on average, and was about as often too wide as too narrow.", "r²SCAN+U can choose the wrong magnetic order, or give one to a crystal that really has none."], "caution": "Some of these results are doubtful; see the notes after them.", "structure": {"cell": {"a": 6.447, "b": 6.437, "c": 6.945}, "sites": [["Li", "2a", 0, 0, 0], ["Mn", "2d", 0, 0, 0.5], ["Pu", "4l", 0, 0.5, 0.2459], ["O", "4i", 0, 0.3051, 0], ["O", "4j", 0, 0.2893, 0.5], ["O", "8o", 0.2058, 0, 0.2612]], "relaxed_in": "r²SCAN+U (U = 1.7 eV on Mn and 1 eV on Pu)", "before_relaxation": {"source": "a calculated one from the Alexandria database", "space_group": "Cmmm", "cell": {"a": 6.606, "b": 6.741, "c": 6.878}, "sites": [["Li", "2a", 0, 0, 0], ["Mn", "2d", 0, 0, 0.5], ["Pu", "4l", 0, 0.5, 0.2478], ["O", "4i", 0, 0.3131, 0], ["O", "4j", 0, 0.3056, 0.5], ["O", "8o", 0.212, 0, 0.2539]]}}, "values": {"formation_energy_eV_per_atom": -2.393, "energy_above_hull_meV_per_atom": 200, "band_gap_eV": 0.51, "gap_is_direct": false, "least_direct_gap_eV": 0.64, "density_g_per_cm3": 7.81, "volume_Å3_per_atom": 12.01, "magnetic_order": "ferromagnetic", "kind_of_order_is_decided_in_this_method": false, "net_moment_μB_per_formula_unit": 8.0, "band_gap_with_spin_orbit_eV": 0.49, "dimensions_of_bonding": 3, "is_polar": false, "nearest_neighbours_Å": {"Mn–O": 1.86, "Pu–O": 1.9, "Li–O": 1.96}, "neighbours": {"Li": "6 O (2 at 1.96 and 4 at 2.25 Å, the nearest two 180° apart) [LiO₆ octahedron, uneven bonds, angles 72 to 108°]", "Mn": "6 O (2 at 1.86 and 4 at 2.12 Å, the nearest two 180° apart) [MnO₆ octahedron, uneven bonds, angles 77 to 103°]", "Pu": "6 O (2 at 1.90, 2 at 2.12 and 2 at 2.23 Å) [PuO₆ octahedron, uneven bonds, angles 73 to 106°]", "O1": "1 Li at 1.96 Å and 2 Pu at 2.12 Å", "O2": "1 Mn at 1.86 Å and 2 Pu at 2.23 Å", "O3": "1 Pu at 1.90 Å, 1 Mn at 2.12 Å and 1 Li at 2.25 Å"}, "shortest_distances_of_other_pairs_Å": {"Pu–Pu": 3.42, "Li–Mn": 3.47, "Li–Pu": 3.64, "Mn–Pu": 3.67}, "lowest_mixture_of_other_formulas": [{"formula": "PuO2", "space_group": "Fm-3m", "share_of_atoms": 0.5, "formation_energy_eV_per_atom": -3.613, "structure_is_from": "the Materials Project"}, {"formula": "Li4Mn5O12", "space_group": "C2/c", "share_of_atoms": 0.292, "formation_energy_eV_per_atom": -2.07, "structure_is_from": "the Materials Project"}, {"formula": "O2", "share_of_atoms": 0.125}, {"formula": "Li2MnO3", "space_group": "C2/m", "share_of_atoms": 0.083, "formation_energy_eV_per_atom": -2.198, "structure_is_from": "the Materials Project"}], "energy_above_that_mixture_meV_per_atom": 200}, "notes_on_the_results": {"notes": ["Opposed spins lay about as low or lower in the rougher runs, and that order may not have been relaxed in the structure by which parallel spins then gained, so the kind of order isn't decided.", "Through its 6 O, Li shares edges with 2 Mn, and corners with 8 Pu. Through its 6 O, Mn shares edges with 2 Li, and corners with 8 Pu. Through its 6 O, Pu shares edges with 2 Pu, and corners with 4 Li and 4 Mn.", "A distortion to a lower symmetry strains the crystal by up to 0.9% and shifts atoms by up to 0.08 Å, which is averaged out in the structure that is given.", "Occupations of the d and f shells' natural orbitals, out of 1 for each spin, with U = 1.7 eV on Mn and 1 eV on Pu: Mn, majority 0.99 × 3, 0.96, 0.48 and minority 0.24, 0.13, 0.10, 0.08, 0.04; Pu, majority 0.99, 0.95, 0.61, 0.39, 0.34, 0.26, 0.19 and minority 0.38, 0.23, 0.19, 0.14, 0.10, 0.07, 0.01. These 5f orbitals are found without spin–orbit coupling, which would mix them, so the real states are combinations of them.", "The electrons with a U may settle in several states, and this is the lowest that a search found in this cell. The orbitals with a U have less symmetry than the starting structure, and the atoms were free to follow.", "The band gap is indirect, from a point near k = (0.5, 0.49, 0.36) to the zone-boundary point k = (1, 0, 0). Both edges of the gap belong to the majority spin. The least direct gap within one spin lies at a point near k = (1, 0, 0.21). Here k is in the reciprocal axes of the conventional cell.", "Spin–orbit coupling changes the gap by at most a third, and on average narrows the direct gaps by under a third of the least one, so the bands are taken not to be inverted by it."]}, "run_times": {"relaxation_and_ground_state": ["The learned potential PET-OMat, first guess at the structure, which DFT may not use (12 atoms): 7 s on 4 vCPUs (AMD EPYC).", "r²SCAN+U single point, 22 runs (spin-polarised): from 32 s (12 atoms, 72 k-points) to 72 s (12 atoms, 192 k-points, light settings) on 4 vCPUs (Intel Xeon), summing to 20 min.", "r²SCAN+U single point, 39 runs (spin-polarised): from 12 s (24 atoms, 72 k-points, light settings) to 3.3 min (48 atoms, 64 k-points) on 16 vCPUs, summing to 33 min.", "r²SCAN+U search for the lowest filling of the orbitals, 3 runs (spin-polarised, light settings): from 24 s (12 atoms, 3×3×3 k-mesh) to 49 s (24 atoms, 18 k-points) on 4 vCPUs (Intel Xeon), summing to 1.7 min.", "r²SCAN+U relaxation, 10 runs (spin-polarised): from 33 s (24 atoms, 128 k-points, 2 steps) to 7.3 min (48 atoms, 64 k-points, 6 steps) on 16 vCPUs, summing to 38 min.", "r²SCAN+U single point with band energies, 3 runs (12 atoms, 256 k-points, spin-polarised): from 22 s (bands at 38 k-points) to 65 s (bands at 261 k-points) on 16 vCPUs, summing to 2.2 min.", "r²SCAN+U single point with band energies (12 atoms, 90 k-points, bands at 19 k-points, spin-polarised): 71 s on 4 vCPUs (Intel Xeon).", "r²SCAN+U+SOC single point with band energies, 2 runs (12 atoms, 90 k-points): 98 s (bands at 19 k-points) and 4.5 min (with a search for the band edges over many further k-points) on 16 vCPUs (Intel Xeon).", "Together these used 23 vCPU-hours."]}}